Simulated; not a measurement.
{"reaction": "GaH2Et → GaHEt + H", "what": "Loss of H from ethyldihydridogallium as a radical, in the gas", "ligands": {"Et": "ethyl"}, "about": "Each species is calculated as one uncharged molecule in vacuum, in its lowest form found, whatever its form in a real solid, liquid or vapour. Molecules are chosen to fill series, and some have never been made.", "series": ["Loss of H from MH2Et as a radical, in the gas", "Loss of X from GaEtX2 as a radical, in the gas", "Loss of H from GaH2Z as a radical, in the gas", "Loss of H from GaHₙEt₃₋ₙ as a radical, in the gas"], "method": {"program": "The DFT code, in Gaussian basis sets, with all electrons and scalar relativity (X2C).", "structures": "Shapes, conformers and spins were searched with the learned potential OrbMol-v2. The lowest few of each spin were then relaxed in PBE0-D3(BJ), which also gave the harmonic vibrations. That used x2c-TZVPPall on C and H, and the energies' basis on other atoms.", "energies": "Single points on those structures, each with a search for lower electronic states, in x2c-TZVPPall (quadruple zeta from K on) with added diffuse functions, and with no counterpoise correction. Open shells are unrestricted, and so is a singlet where that lowers it. Each species has the spin that is lowest in ωB97M-V, which is the main method. ωB97M(2) is a double hybrid.", "CCSD(T)": "On restricted Hartree–Fock orbitals, in x2c-TZVPPall, plus MP2's change on going to x2c-QZVPPall with added diffuse functions. Hf to Hg instead have cc-pwCVTZ-PP and cc-pwCVQZ-PP, with core potentials. The valence is correlated, with any shells just under it, and the rest is frozen. It isn't extrapolated to a complete basis.", "thermal_terms": "An ideal gas at 1 bar, of rigid rotors with PBE0-D3(BJ)'s unscaled harmonic vibrations. The entropy of modes under about 100 cm⁻¹ is damped by Grimme's formula. Only one conformer counts, so entropies and free energies of floppy molecules are rough. All the methods share these terms, and the spin–orbit shift.", "charges_and_bond_orders": "Intrinsic charges and spin populations come from the DFT code's own form of intrinsic atomic orbitals, and bond orders are Wiberg–Mayer indices in similar orbitals.", "spin_orbit_coupling": "Only degenerate radicals' first-order lowering is counted, from their PBE0 orbitals, or for a free atom from the DFT code's built-in PBE atom."}, "check_against_measurements": "This reaction counts as unchecked, as the check had too few cases like it. On 36 measured main-group bond enthalpies (nearly all to H, halogens or alkyls, and none of them to Ga or In), ωB97M-V is off by a mean of 10 kJ/mol (3.1%), and passes the marks that were set beforehand.", "check_of_the_search": "Of 139 random reactions that were searched again, with 2.5 times the effort and other random starts, 0 of 263 species and 2 of 32 saddles came out over 4 kJ/mol lower. The largest fall in a barrier was 41 kJ/mol (13%). The reaction enthalpies moved by a mean of 0.1 kJ/mol (0.04%). That leaves out 1 whose repeat hadn't ended.", "products_less_reactants": {"enthalpy_at_298_K_kJ_per_mol": {"ωB97M-V": 335.7, "PBE0-D3(BJ)": 321.8, "r²SCAN-D4": 325.6, "ωB97M(2)": 337.7, "CCSD(T)": 339.6}, "agreement": "The 5 values agree on its sign. They span 18 kJ/mol, or 5% of ωB97M-V's.", "its_parts_kJ_per_mol": {"ωB97M-V electronic energy": 351.6, "spin–orbit shift": 0.0, "PBE0-D3(BJ) zero-point energy": -21.1, "heating to 298 K": 5.2}, "PBE0-D3(BJ)_entropy_at_298_K_J_per_mol_K": 114, "ωB97M-V_Gibbs_energy_at_1_bar_kJ_per_mol": {"298 K": 302, "500 K": 277, "700 K": 252}, "D3(BJ)_dispersion's_part_of_PBE0's_value_kJ_per_mol": 0.6}, "the_broken_bond_in_PBE0-D3(BJ)": {"ligand": "H", "distances_Å": {"Ga–H": 1.562}, "bond_order": 0.93, "relaxed_force_constant_N_per_m": 219, "ligand's_intrinsic_charge_e": -0.17, "ligand's_Bader_charge_e": -0.41, "electronic_energy_to_part_the_unrelaxed_fragments_kJ_per_mol": 338, "their_relaxation_afterwards_kJ_per_mol": {"the rest": -1, "the ligand": 0}}, "ceilings_on_the_rate": {"method": "A rough ceiling, as no path was searched: the equilibrium constant, times the rate at which the two products would rejoin if every collision of hard spheres 5 Å across did so, and at most kT/h. A barrier to rejoining, a change of spin or the need to line up makes the real rate lower, perhaps by powers of ten. It's the forward rate alone, in the high-pressure limit, so a small molecule at a reactor's pressure can be far slower, and a surface far faster. The rates aren't checked against measurements, and an error of 10 kJ/mol changes one 8-fold at 300 °C. The methods share their entropies, whose error can be tenfold too, and isn't in the spread.", "200 °C": {"log10_of_the_rate_per_s": {"ωB97M-V": -20.4, "PBE0-D3(BJ)": -18.9, "r²SCAN-D4": -19.3, "ωB97M(2)": -20.6, "CCSD(T)": -20.8}, "spread_across_methods_in_powers_of_ten": 2.0, "in_ωB97M-V": {"set_by": "the products' parting", "ΔH_kJ_per_mol": 338, "log10_of_the_prefactor_of_exp(−ΔH/RT)_per_s": 16.9}}, "300 °C": {"log10_of_the_rate_per_s": {"ωB97M-V": -13.9, "PBE0-D3(BJ)": -12.6, "r²SCAN-D4": -13.0, "ωB97M(2)": -14.1, "CCSD(T)": -14.3}, "spread_across_methods_in_powers_of_ten": 1.6, "in_ωB97M-V": {"set_by": "the products' parting", "ΔH_kJ_per_mol": 338, "log10_of_the_prefactor_of_exp(−ΔH/RT)_per_s": 16.9}}, "400 °C": {"log10_of_the_rate_per_s": {"ωB97M-V": -9.3, "PBE0-D3(BJ)": -8.3, "r²SCAN-D4": -8.5, "ωB97M(2)": -9.5, "CCSD(T)": -9.6}, "spread_across_methods_in_powers_of_ten": 1.4, "in_ωB97M-V": {"set_by": "the products' parting", "ΔH_kJ_per_mol": 339, "log10_of_the_prefactor_of_exp(−ΔH/RT)_per_s": 17.0}}}, "species": [{"species": "GaH2Et", "name": "ethyldihydridogallium", "formula": "C2H7Ga", "spin": "singlet", "starts_relaxed": {"by the learned potential": 24, "by DFT, until clearly higher": 2}, "in_PBE0-D3(BJ)": {"bonds_to_the_centre": [{"ligand": "H", "count": 2, "distances_Å": {"Ga–H": 1.56}, "bond_order": 0.94, "relaxed_force_constant_N_per_m": 220, "ligand's_intrinsic_charge_e": -0.16}, {"ligand": "Et", "count": 1, "distances_Å": {"Ga–C": 1.962}, "bond_order": 0.9, "relaxed_force_constant_N_per_m": 228, "ligand's_intrinsic_charge_e": -0.28}], "angles_degrees": {"C–Ga–H": [120], "H–Ga–H": [119]}, "centre's_charge_e": {"intrinsic": 0.61, "Bader": 1.21}, "dipole_moment_D": 0.79, "highest_filled_level_eV": -7.52, "orbital_gap_eV": 6.13, "zero_point_energy_kJ_per_mol": 203.1, "entropy_at_298_K_J_per_mol_K": 313, "strongest_harmonic_infrared_bands_[cm⁻¹,km/mol]": [[567, 43], [679, 91], [764, 170], [1953, 438], [3033, 59]], "atoms_Å": "Ga 0.000 0.000 0.000; H -0.274 -0.718 -1.358; H -1.100 0.929 0.605; C 1.879 0.517 2.231; C 1.704 -0.265 0.935; H 1.819 1.595 2.061; H 1.103 0.269 2.959; H 2.844 0.316 2.703; H 1.802 -1.342 1.114; H 2.502 -0.028 0.223"}}, {"species": "GaHEt", "name": "ethylhydridogallium", "formula": "C2H6Ga", "spin": "doublet", "⟨S²⟩_in_ωB97M-V": 0.753, "starts_relaxed": {"by the learned potential": 24, "by DFT, until clearly higher": 3}, "in_PBE0-D3(BJ)": {"bonds_to_the_centre": [{"ligand": "H", "count": 1, "distances_Å": {"Ga–H": 1.592}, "bond_order": 0.93, "relaxed_force_constant_N_per_m": 185, "ligand's_intrinsic_charge_e": -0.15}, {"ligand": "Et", "count": 1, "distances_Å": {"Ga–C": 1.991}, "bond_order": 0.92, "relaxed_force_constant_N_per_m": 187, "ligand's_intrinsic_charge_e": -0.25}], "angles_degrees": {"C–Ga–H": [119]}, "centre's_charge_e": {"intrinsic": 0.4, "Bader": 0.76}, "centre's_intrinsic_spin_population": 0.79, "dipole_moment_D": 0.88, "highest_filled_level_eV": -5.16, "orbital_gap_eV": 3.04, "zero_point_energy_kJ_per_mol": 181.9, "entropy_at_298_K_J_per_mol_K": 313, "strongest_harmonic_infrared_bands_[cm⁻¹,km/mol]": [[550, 85], [1787, 357], [3036, 42], [3099, 20], [3116, 31]], "atoms_Å": "Ga 0.000 0.000 0.000; H -0.653 1.416 -0.322; C 0.748 -1.966 2.147; C 0.098 -0.618 1.890; H 0.224 -2.770 1.625; H 1.784 -1.984 1.801; H 0.755 -2.218 3.211; H 0.617 0.188 2.422; H -0.939 -0.596 2.247"}}, {"species": "H", "name": "hydrogen atom", "formula": "H", "smiles": "[H]", "spin": "doublet", "⟨S²⟩_in_ωB97M-V": 0.75}], "run_times": ["search over shapes, conformers and spins, with the learned potential OrbMol-v2, 2 runs (9 to 10 atoms): 22 to 24 s each on 4 vCPUs (Intel Xeon).", "PBE0-D3(BJ) relaxations and vibrations, in the DFT code, 3 runs (1 to 10 atoms): 4 to 164 s each on 4 vCPUs (AMD EPYC, Intel Xeon).", "single points in four functionals, with PBE0's charges and bond orders, in the DFT code, 3 runs (1 to 10 atoms): 7 to 70 s each on 4 vCPUs (AMD EPYC, Intel Xeon).", "CCSD(T) in a triple-zeta basis, and MP2 in a quadruple-zeta one, in the DFT code, 2 runs (9 to 10 atoms): 27 to 62 s each on 8 vCPUs (AMD EPYC).", "CCSD(T) in a triple-zeta basis, and MP2 in a quadruple-zeta one, in the DFT code (1 atoms): 2 s on 4 vCPUs (AMD EPYC).", "PBE0-D3(BJ) single points of the two unrelaxed fragments, in the DFT code (9 atoms): 9 s on 4 vCPUs (AMD EPYC)."]}